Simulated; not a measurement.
{"property": "XPS core-level shifts at a defect", "host": "wurtzite ZnO", "formula": "ZnO", "space_group": "P6_3mc", "defect": "Ag on a site of Zn next to a vacancy of O", "symbol": "Ag_Zn–v_O(+1)", "charge": 1, "series": ["Core-level shifts of Ag in wurtzite ZnO", "Core-level shifts of the host's atoms around a guest on a site of Zn next to a vacancy of O in wurtzite ZnO"], "method": "Every value is calculated by DFT, and not measured, in the plane-wave PAW program VASP 6.6.1. The cell has 140 sites, on a lattice from r²SCAN in our DFT code, with one mean-value k-point, a cutoff of 410 eV, a finer grid for the density than usual and the PAW files Ag, O and Zn. The start is the lowest state of this charge in an earlier search of many sites, shapes and spins, in r²SCAN and HSE06. Its relaxation is in the meta-GGA r²SCAN, as a closed shell. That state's bonds, charges and core levels are used to choose at most three atoms, within 5.5 Å of the defect. On that structure, r²SCAN, the screened hybrid HSE06 and the GGA PBEsol give each one's binding energy as the difference of two total energies (ΔSCF), without and with a whole core hole. Its electron leaves the cell, the valence electrons relax, and the atoms and the other core electrons are held. The hole has no spin, and there is no spin–orbit coupling. Such an energy holds a constant of the PAW file, so only its shift is given, from a reference in the same supercell. Our own code aligns each cell with the perfect one by its far atoms' core levels, and takes out the potential of a charged defect's images, as Kumagai and Oba's point charges (Phys. Rev. B 89, 195205) in the crystal's calculated static permittivity. Bader charges are from critic2, with the smooth valence density summed in the whole density's basins, so they can differ from all-electron ones. The warm-ups start from neutral atoms' density, which in a charged cell draws a harmless warning from VASP's mixer (BRMIX).", "definitions": "A positive shift is to a higher binding energy. It's that between two peaks of one sample, with one Fermi level, in the limit of few defects. A defect that moves the Fermi level also moves all the peaks together, which isn't counted. A charged defect's own potential is counted, with no screening by free carriers or by a nearby defect of the other sign. The initial-state part is from the Kohn–Sham core level in the ground state, and the screening part is the rest, which is negative where the electrons screen the hole better than at the reference. The final state is the one that an SCF with a closed shell reached, and there are no satellites, widths or intensities. Few atoms lie beside a dilute defect, so a shift doesn't show that its peak could be seen. A small v is a vacancy.", "lab_check": "This method missed its lab check, whose mark was a mean miss of 25%. On 36 shifts of a host's atom with one or two known bonds changed, r²SCAN's mean miss was 0.63 eV, or 56% of the measured shifts' mean size (59% in HSE06 and 52% in PBEsol). Of the 34 that were measured at 0.3 eV or more, it gave 33 the right sign and 1 almost no shift, but it gave the smaller shift of Si–H in silicon the wrong sign. All are lines of O, C, Si, Ge or As, so no metal's line was checked, and none was measured at a lone defect in a bulk crystal. They are of the same bond at a surface, at an interface or in a film, where its strain, screening and charge differ. Our shift was too large in 13 of the 14 where our defect was charged (mostly O–H), and too small in 15 of the 22 where it was neutral. On 6 shifts between two forms of a guest, mostly in heavily doped or implanted samples, r²SCAN's mean miss was 2.55 eV (89%), with every sign right. Most of that miss is from two shifts in SiO₂ between forms of opposite charge, which it made about 2.5 times too large.", "known_error": "In our tests in r²SCAN, a cell about twice as large moved 35 shifts at 16 charged defects by a mean 0.02 eV (1.5% of their mean size) and at most 0.08, and 12 shifts at 6 neutral ones by a mean 0.04 eV (6%) and at most 0.15, at a deep defect in silicon. A cutoff of 600 eV with harder PAW files for the light elements moved 20 shifts by a mean 0.01 eV (0.7%). Like atoms' core levels in the perfect cells differ by up to 0.04 eV, and mostly by under 0.01, so a shift of under 0.1 eV means little. Searching 61 defects again, with three times the random moves, found a lower state at 7 of their 183 stable charges (4%).", "lines": [{"line": "Ag 3d", "atom": "Ag1", "which": "the defect's own Ag", "neighbours_in_r²SCAN": "3 O at 2.28 Å", "Bader_charge_in_r²SCAN_e": 0.52, "against": "the line of Ag_Zn(-1) in the same crystal", "shift_eV": {"r²SCAN": 1.88, "HSE06": 2.1, "PBEsol": 1.73}, "agreement_between_methods": "The three methods agree on the sign. They span 0.37 eV, or 19% of their mean size.", "parts_in_r²SCAN_eV": {"initial_state": 2.28, "screening": -0.4}, "alignment_and_images_included_in_r²SCAN_eV": 0.68, "reference_sites_in_r²SCAN": [{"neighbours": "4 O at 2.28 to 2.30 Å", "Bader_charge_e": 0.54}]}, {"line": "O 1s", "atom": "O5", "which": "the O whose bonds the defect changes most, or one of several such, which is on or near a site of its own, 2.3 Å from the nearest part of the defect", "neighbours_in_r²SCAN": "3 Zn at 1.93 to 1.94 Å and 1 Ag at 2.28 Å", "Bader_charge_in_r²SCAN_e": -1.23, "against": "the line of O in the perfect crystal", "shift_eV": {"r²SCAN": -0.27, "HSE06": -0.26, "PBEsol": -0.23}, "agreement_between_methods": "The three methods agree on the sign. They span 0.04 eV, or 16% of their mean size.", "parts_in_r²SCAN_eV": {"initial_state": -0.05, "screening": -0.22}, "alignment_and_images_included_in_r²SCAN_eV": 0.37, "reference_sites_in_r²SCAN": [{"neighbours": "4 Zn at 1.97 to 1.98 Å", "Bader_charge_e": -1.27}]}, {"line": "Zn 2p", "atom": "Zn4", "which": "the Zn whose bonds the defect changes most, or one of several such, which is on or near a site of its own, 2.3 Å from the nearest part of the defect", "neighbours_in_r²SCAN": "3 O at 1.89 to 1.91 Å", "Bader_charge_in_r²SCAN_e": 1.18, "against": "the line of Zn in the perfect crystal", "shift_eV": {"r²SCAN": 1.2, "HSE06": 1.39, "PBEsol": 1.08}, "agreement_between_methods": "The three methods agree on the sign. They span 0.31 eV, or 25% of their mean size.", "parts_in_r²SCAN_eV": {"initial_state": 1.63, "screening": -0.43}, "alignment_and_images_included_in_r²SCAN_eV": 0.37, "reference_sites_in_r²SCAN": [{"neighbours": "4 O at 1.97 to 1.98 Å", "Bader_charge_e": 1.27}]}], "structure_in_r²SCAN": {"shape": "One Ag lies 0.49 Å from a 4-fold site of Zn, with 3 O at 2.28 Å. A 4-fold site of O is empty, 1.48 Å from the Ag.", "largest_force_eV_per_Å": 0.03, "triplet_above_the_closed_shell_at_this_structure_and_k_point_eV": 1.32, "nearest_and_most_shifted_atoms": {"columns": "atom, x, y and z (Å from the defect's middle), Bader charge (e), and initial-state shift (eV; Ag 3d, O 1s and Zn 2p) from its own site in the perfect crystal, or for one of the defect's own atoms from its reference", "rows": ["Ag1 -0.602 0.353 0.248 +0.52 +2.28", "Zn2 2.439 0.764 0.495 +1.18 +1.63", "O3 -0.980 0.569 2.482 -1.22 +0.00", "Zn4 0.555 -2.506 0.489 +1.18 +1.63", "O5 -0.962 2.532 -0.310 -1.23 -0.05", "O6 -2.671 -0.434 -0.297 -1.23 -0.04", "Zn7 0.564 -0.333 -2.619 +1.19 +1.52", "Zn8 0.611 -0.360 3.041 +1.27 +0.31", "O9 -1.061 0.609 -2.881 -1.25 +0.63", "O10 2.198 -3.114 -0.261 -1.26 +0.69", "O11 2.214 0.595 -2.834 -1.26 +0.68", "O12 3.797 -0.350 -0.249 -1.26 +0.69", "O13 0.584 -2.224 -2.845 -1.26 +0.69", "O14 0.606 -2.224 2.372 -1.25 +0.70", "O15 2.225 0.579 2.378 -1.25 +0.70", "O16 2.211 2.481 -0.274 -1.25 +0.65"]}, "references": {"Ag_Zn(-1)": "One Ag lies on a 4-fold site of Zn, with 4 O at 2.28 to 2.30 Å."}, "primitive_cell_Å": ["3.2354 0.0000 0.0000", "-1.6177 2.8020 0.0000", "0.0000 0.0000 5.2115"], "supercell_matrix": [[2, 4, -1], [1, -3, -1], [-4, -3, -1]], "nearest_image_Å": 12.4}, "run_times": ["r²SCAN relaxation in VASP, with core levels and a triplet's single point, 2 runs (139 to 140 atoms): 954 to 1,757 s each on 16 vCPUs (AMD EPYC).", "r²SCAN relaxation of the perfect cell in VASP, with core levels (140 atoms): 606 s on 16 vCPUs (AMD EPYC).", "r²SCAN single point in VASP, and its Bader charges in critic2, 3 runs (139 to 140 atoms): 339 to 571 s each on 16 vCPUs (AMD EPYC).", "r²SCAN single points without a core hole and with each, in VASP, from a semilocal warm-up, 4 runs (139 to 140 atoms): 548 to 2,004 s each on 16 vCPUs (AMD EPYC, Intel Xeon).", "HSE06 single point without a core hole, in VASP, from a semilocal warm-up, 3 runs (139 to 140 atoms): 999 to 2,078 s each on 16 vCPUs (AMD EPYC, Intel Xeon).", "HSE06 single point with a core hole, in VASP, from a semilocal warm-up, 6 runs (139 to 140 atoms): 1,057 to 1,996 s each on 16 vCPUs (AMD EPYC, Intel Xeon).", "PBEsol single points without a core hole and with each, in VASP, from a semilocal warm-up, 4 runs (139 to 140 atoms): 374 to 1,588 s each on 16 vCPUs (AMD EPYC).", "PBEsol single point without a core hole, in VASP, from a semilocal warm-up (140 atoms): 241 s on 16 vCPUs (AMD EPYC)."]}